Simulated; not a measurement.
{"formula": "Na4Ge2Se5", "space_group": "P-1", "property": "refractive index and optical absorption", "method": {"name": "r²SCAN+rVV10 by independent particles, moved to HSE06's gap, without excitons, local fields, phonons or spin–orbit coupling", "program": "dft", "known_error": "In our tests on 54 crystals with direct gaps over 1.2 eV, it missed the refractive index measured below the gap by 3% on average, while Abbe numbers were about a quarter too high, and absorption near the edge was often only half the measured."}, "notes": ["The onsets share the error of HSE06's gap. In our tests on 150 semiconductors to which it gave 1 to 4 eV, HSE06 missed the measured gap by 0.3 eV on average, and was up to about 1 eV too narrow in ionic ones.", "Coordinates of k are in the reciprocal axes of the conventional cell.", "The remaining notes are on the crystal's structure and ground state.", "The gap in r²SCAN+rVV10 is typically 20 to 30% too narrow, by our tests."], "structure": {"cell": {"a": 7.017, "b": 8.034, "c": 10.609, "alpha": 73.48, "beta": 70.9, "gamma": 81.74}, "sites": [["Na", "1a", 0, 0, 0], ["Na", "1h", 0.5, 0.5, 0.5], ["Na", "2i", 0.0858, 0.4803, 0.3148], ["Na", "2i", 0.2045, 0.9998, 0.5923], ["Na", "2i", 0.2728, 0.493, 0.8967], ["Ge", "2i", 0.382, 0.1577, 0.1671], ["Ge", "2i", 0.4258, 0.8428, 0.2299], ["Se", "2i", 0.057, 0.245, 0.1539], ["Se", "2i", 0.1623, 0.7485, 0.43], ["Se", "2i", 0.2558, 0.2463, 0.7451], ["Se", "2i", 0.3555, 0.742, 0.0521], ["Se", "2i", 0.4609, 0.2541, 0.33]], "relaxed_in": "r²SCAN+rVV10", "starting_structure": "a calculated one from the Materials Project"}, "values": {"refractive_index_at_long_wavelengths": 2.35, "electronic_permittivity": 5.51, "refractive_index_at_589_nm": 2.54, "refractive_index_at_589_nm_by_polarisation": {"nearly perpendicular to the ac plane": 2.4, "perpendicular to the bc plane": 2.6, "along c": 2.62}, "birefringence_at_long_wavelengths": 0.193, "birefringence_at_589_nm": 0.221, "abbe_number": 7.3, "onset_of_direct_absorption_at_1_per_μm_eV": 2.82, "onset_above_band_gap_eV": 0.11, "onset_of_direct_absorption_at_10_per_μm_eV": 3.04, "direct_absorption_at_589_nm_per_μm": 0, "efficiency_of_an_ideal_solar_cell_0.5_μm_thick_by_direct_absorption_percent": 6.4}, "ground_state": {"method": "r²SCAN+rVV10", "program": "dft", "energy_above_hull_meV_per_atom": 0, "magnetic_order": "none"}, "notes_on_the_results": {"notes": ["Every transition is moved up by 0.53 eV, which makes the least direct gap 2.82 eV, as in HSE06. The band gap in HSE06 is 2.71 eV, and without phonons nothing is absorbed between the two.", "The transition across r²SCAN+rVV10's least direct gap, at a point near k = (0.01, −0.37, 0.04), is allowed: its Kane energy 2|p|²/m is 2.88 eV, as a mean over polarisations. That is summed over the 2 transitions within about 0.03 eV of the lowest.", "Some polarisation reaches 1 per μm at 2.82 eV, and at 2.95 eV all of them do, a spread of 0.13 eV. The first polarisation lies at 17° from c and the last at 40° from b, 84° apart.", "Up to 10 eV, the mean ε₂, smoothed by 0.1 eV, has peaks of 4.1 at 3.3 eV, 5.9 at 4.8 eV and 7.5 at 7.2 eV.", "Sunlight (AM1.5G) offers 3.9 mA/cm² above the band gap of 2.71 eV, of which a film 500 nm thick on a mirror, with no reflection at its front, absorbs 2.9 by direct transitions. With only the radiative loss of a perfect absorber with that gap, a film's efficiency would be 6.4%."]}, "run_times": {"this_property": ["HSE06 single point with band energies (22 atoms, 24 k-points, bands at 9 k-points): 41 s on 32 vCPUs (AMD EPYC).", "r²SCAN+rVV10 single point with independent-particle optics (22 atoms, 40 k-points, 20-point k-mesh for the optics, 243 bands, k·p interpolation between the k-points): 47 s on 16 vCPUs (AMD EPYC).", "r²SCAN+rVV10 single point with independent-particle optics (22 atoms, 40 k-points, 1 k-point for the optics, 38 empty bands): 32 s on 16 vCPUs (AMD EPYC).", "Together these used 43 vCPU-minutes."]}}